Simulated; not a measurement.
{"formula": "Zn3GaB6PO12", "space_group": "R3m", "property": "band gap", "method": {"name": "HSE06, without phonons or spin–orbit coupling, but for the values that name the coupling", "program": "dft"}, "structure": {"cell": {"a": 10.799, "c": 6.58}, "sites": [["Zn", "9b", 0.1115, 0.8885, 0], ["Ga", "3a", 0, 0, 0.4594], ["B", "18c", 0.0835, 0.4147, 0.2781], ["P", "3a", 0, 0, 0.1196], ["O", "9b", 0.0917, 0.9083, 0.5885], ["O", "9b", 0.1906, 0.8094, 0.1999], ["O", "18c", 0.0501, 0.3821, 0.494]], "relaxed_in": "r²SCAN", "starting_structure": "a calculated one from the Materials Project"}, "values": {"band_gap_eV": 5.74, "gap_type": "direct", "valence_top_at": "Γ", "conduction_bottom_at": "Γ", "least_direct_gap_eV": 5.74, "band_gap_with_spin_orbit_eV": 5.74}, "ground_state": {"method": "r²SCAN", "program": "dft", "energy_above_hull_meV_per_atom": 0, "band_gap_eV": 4.8, "magnetic_order": "none"}, "notes_on_the_results": {"notes": ["Spin–orbit coupling doesn't change the gap in r²SCAN on this structure, and so is taken not to change HSE06's."], "on_the_method": {"known_error": "In our tests on crystals other than halides to which it gave 4 to 6 eV, HSE06 missed 14 measured band gaps by 0.4 eV on average, nearly always too narrow, and 28 edges of absorption by as much, either way."}}, "run_times": {"this_property": ["HSE06 single point with band energies (23 atoms, 3×3×3 k-mesh, bands at 4 k-points): 29 s on 16 vCPUs (AMD EPYC).", "r²SCAN+SOC single point with band energies (23 atoms, 54 k-points, with a search for the band edges over many further k-points): 32 s on 16 vCPUs (AMD EPYC).", "Together these used 16 vCPU-minutes.", "Of these, the runs added for a study of the band edges with spin–orbit coupling (methods run: r²SCAN+SOC) used 8.5 vCPU-minutes.", "A calculation may also rest on runs that weren't added for it."]}}